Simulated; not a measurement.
{"formula": "Y2TiO5", "space_group": "Pnma", "property": "point defect", "of": {"defect": "O vacancy", "site": ["O", "4c", 0.2653, 0.25, 0.3836]}, "method": {"name": "DD-RSH-CAM supercell at one k-point, with the atoms held where r²SCAN left them after a search in PBEsol, and corrected for its size", "program": "Our DFT code for the hybrid's energies, with VASP 6.6.1 for the search and the defect's orbitals, our DFT code for the band gap and the permittivities, and pydefect 0.10.1 for the correction", "known_error": "Seven anion vacancies' levels were 0.2 eV from measured ones on average. Those checks against measurement, and any on this hybrid's levels in the notes, took its energies from VASP, and weren't repeated with our DFT code's, which are used here."}, "notes": ["Charges from +2 to 0 were calculated, in a supercell of 96 atoms whose images lie 10.3 Å apart. There, at one mean-value k-point, away from Γ, VASP relaxed eight defect structures with PBEsol, and then, with r²SCAN, the best at each charge that the defect held. A relaxation stops, often at its first step in the second functional, once it is predicted to gain under 4 meV more in the first or 8 meV in the second, and that gain is counted. One that runs out of steps may have up to 50 meV left. The size correction (after Kumagai and Oba) uses a static permittivity of 12.9 to 17.0 by axis. Of three sites it is on the one that is lowest at a charge of +2, by 0.16 and 0.43 eV in PBEsol. Its other charges were started only there, and on another site its levels may differ. Of the five sites that O has, only three were calculated.", "The remaining notes are on the crystal's structure and ground state.", "In a wide-gap oxide of Ti, V, Nb, Ta, Mo or W, the gap in r²SCAN is typically 0 to 15% below the measured edge of absorption, by our tests."], "caution": "Some of these results are doubtful; see the notes after them.", "structure": {"cell": {"a": 10.34, "b": 3.687, "c": 11.242}, "sites": [["Y", "4c", 0.1158, 0.25, 0.2232], ["Y", "4c", 0.1363, 0.25, 0.5563], ["Ti", "4c", 0.1735, 0.25, 0.8809], ["O", "4c", 0.0063, 0.25, 0.846], ["O", "4c", 0.2248, 0.25, 0.0429], ["O", "4c", 0.256, 0.25, 0.7299], ["O", "4c", 0.2653, 0.25, 0.3836], ["O", "4c", 0.4944, 0.25, 0.1052]], "relaxed_in": "r²SCAN", "starting_structure": "a calculated one from the Materials Project"}, "values": {"host_band_gap_eV": 6.91, "stable_charges": [2, 1, 0], "further_charges_may_be_stable": true, "transition_levels": [{"charges": "+2/+1", "above_valence_band_eV": 4.72, "below_conduction_band_eV": 2.19}, {"charges": "+1/0", "above_valence_band_eV": 4.92, "below_conduction_band_eV": 1.99}]}, "ground_state": {"method": "r²SCAN", "program": "our DFT code", "energy_above_hull_meV_per_atom": 0, "magnetic_order": "none"}, "notes_on_the_results": {"notes": ["VASP then ran DD-RSH-CAM on three of the defect's structures and on the perfect cell, with the atoms held. Those are the states that were stable in r²SCAN or might become so, and the hybrid hasn't tested any other charge. The valence-band top is the perfect cell's highest level, moved by r²SCAN's step from its k-point to the true top, and the gap of 6.9 eV is DD-RSH-CAM's by our DFT code. DD-RSH-CAM's share of exact exchange falls from 100% at short range to 24% at long range, which is the inverse of the crystal's electronic permittivity, and is half way between at 0.3 Å. Where a band edge is made of d levels whose shell isn't full, DD-RSH-CAM's gap can be far too wide: by 1 to 3 eV in the monoxides from MnO to NiO (Liu et al., 2020, J. Phys.: Condens. Matter 32, 015502). In our tests it is 0.7 eV too wide in TiO₂, whose shell is empty, and in LiCoO₂, whose cobalt has no moment, it is 6.5 eV where HSE06 gives 4.2. Our DFT code then ran each of VASP's DD-RSH-CAM supercells again, with its own PAW files, starting from VASP's spins, and sought no other spin. The hybrid's energies and forces, the potentials for its size corrections and the perfect cell's levels are all our DFT code's. VASP's runs give only the shapes and heights of the defect's orbitals, which decide whether a state counts, and the atoms' shares of the spin.", "As the Fermi level rises through the gap, the defect's charge goes from +2 to +1, then 0. (+2/+1) lies 4.72 eV above the valence-band top and 2.19 eV below the conduction-band bottom. (+1/0) lies 4.92 eV above the valence-band top and 1.99 eV below the conduction-band bottom. No negative state was found to be stable in the gap.", "Counting from the valence-band top, the study from r²SCAN's energies, in HSE06's gap of 5.2 eV, has (+2/+1) at 3.60 eV; (+1/0) at 3.85 eV. That puts (+2/+1) 1.59 eV and (+1/0) 1.34 eV below HSE06's conduction-band bottom.", "At a charge of +2, its 2 nearest Ti (at first 1.95 Å away) move about 0.2 Å outwards, and its 2 nearest Y (at first 2.37 Å away) move about 0.25 Å outwards. At a charge of +1, with one unpaired electron and 73% of the atoms' spin on two Ti, its 2 nearest Ti (at first 1.95 Å away) move about 0.1 Å outwards, and its 2 nearest Y (at first 2.37 Å away) move about 0.15 Å outwards. At a charge of 0, its 2 nearest Ti (at first 1.95 Å away) move by under 0.05 Å on average, and its 2 nearest Y (at first 2.37 Å away) move about 0.05 Å outwards.", "No run was made at a negative charge, since the search stops where PBEsol shows no level of the defect's own for more electrons, so such a state isn't ruled out.", "The charge +1 is stable by only 0.10 eV, which is within this method's error, so it may not be stable at all."]}, "run_times": {"this_property": ["Our DFT code, r²SCAN DFPT permittivity and Born charges with their ground state (32 atoms, 24 k-points, further k-points of its own for the field's response): 17 s on 16 vCPUs (AMD EPYC).", "Our DFT code, RPA@r²SCAN dielectric matrix at one q-point with its ground state (32 atoms, 3 k-points, 1,788 empty bands, 150 eV screening cutoff): 65 s on 16 vCPUs (AMD EPYC).", "Our DFT code, DD-RSH-CAM single point (32 atoms, 12 k-points): 1.8 min on 16 vCPUs (AMD EPYC).", "Our DFT code, DD-RSH-CAM's screened stand-in single point with band energies (32 atoms, 12 k-points, bands at 3 k-points): 2.7 min on 16 vCPUs (AMD EPYC).", "Our DFT code, r²SCAN single point (32 atoms, 24 k-points): 18 s on 4 vCPUs (AMD EPYC).", "Our DFT code, HSE06 single point with band energies (32 atoms, 12 k-points, bands at 3 k-points): 1.8 min on 16 vCPUs (AMD EPYC).", "Our DFT code, r²SCAN single point with band energies (32 atoms, 48 k-points, bands at 4 k-points): 40 s on 4 vCPUs (AMD EPYC).", "Our DFT code, r²SCAN DFPT Γ-point phonons, permittivity and Born charges with their ground state (32 atoms, 24 k-points, further k-points of its own for the field's response): 83 s on 16 vCPUs (AMD EPYC).", "pydefect, finite-size charge corrections, 12 runs: 2 to 4 s each on 4 vCPUs (AMD EPYC), summing to 36 s.", "Our DFT code, DD-RSH-CAM single point of a supercell, 4 runs (1 k-point): from 15 min (95 atoms) to 44 min (95 atoms, spin-polarised) on 4 vCPUs (Intel Xeon), summing to 95 min.", "Its runs, timed or not, include those on the perfect crystal, and the semilocal search for the defect's structures."]}}